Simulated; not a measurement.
{"material": "amorphous Ti₆₀Ta₂₁Nb₁₉ oxide", "nominal_atomic_percent": {"Nb": 5.94, "O": 68.75, "Ta": 6.56, "Ti": 18.75}, "how_its_cells_were_made": "The learned potential PET-MAD-S 1.6 cooled 6 melts of about 96 atoms (starting temperature 2600 to 3500 K) at 58 to 77 K/ps, with its pressure corrected to DFT's, to 45% of their starting temperature, and then to 300 K in a few ps. VASP, in r²SCAN+rVV10 without spin, then relaxed each glass's atoms and volume at 0 K. Springs kept the hot anions from pairing. So fast a quench leaves more disorder than a real glass has, and the composition may really crystallise or unmix.", "cell": "Number 2 of 6. One cell's values scatter about the glass's.", "atoms_in_the_cell": {"Nb": 5, "O": 66, "Ta": 7, "Ti": 18}, "structure": {"method": "A learned potential's quench, last relaxed in r²SCAN+rVV10 by our DFT code.", "cubic_cell_side_angstrom": 10.658, "positions_angstrom": {"Nb": [[6.1, 0.66, 8.26], [0.84, 6.38, 9.03], [0.81, 2.72, 0.41], [6.91, 9.39, 0.0], [8.71, 10.63, 2.45]], "O": [[6.05, 0.54, 10.28], [7.76, 6.04, 1.67], [9.26, 9.3, 6.52], [8.38, 8.78, 1.23], [8.84, 2.24, 5.23], [1.59, 3.42, 3.59], [6.06, 4.42, 6.99], [3.8, 8.15, 2.58], [8.87, 7.02, 4.58], [4.93, 6.69, 7.78], [8.09, 10.48, 4.27], [5.37, 8.81, 0.68], [4.11, 4.25, 4.92], [6.31, 2.06, 4.51], [2.33, 10.53, 7.04], [2.33, 10.48, 3.63], [10.5, 6.84, 2.3], [2.81, 1.95, 5.12], [3.9, 0.25, 1.38], [1.0, 3.24, 6.52], [0.04, 6.48, 7.19], [8.16, 10.36, 9.28], [0.51, 4.53, 9.17], [4.61, 4.67, 2.22], [7.95, 6.9, 7.19], [2.63, 5.36, 6.76], [9.99, 10.49, 0.7], [0.11, 4.14, 1.32], [2.02, 7.69, 7.88], [6.93, 4.5, 4.1], [0.1, 0.43, 5.05], [6.94, 2.29, 8.56], [1.34, 1.56, 1.71], [4.2, 2.17, 2.83], [1.67, 2.18, 9.17], [1.55, 8.82, 1.14], [7.27, 4.81, 9.69], [9.95, 2.19, 9.96], [3.24, 9.36, 9.83], [2.57, 3.6, 0.32], [2.2, 5.67, 2.05], [0.45, 9.75, 9.1], [4.22, 1.16, 8.64], [6.6, 2.75, 2.18], [7.37, 0.43, 6.72], [5.26, 10.06, 3.91], [5.03, 0.55, 6.46], [0.68, 8.19, 5.33], [3.56, 3.09, 7.36], [6.19, 7.06, 3.69], [9.11, 3.91, 7.53], [4.04, 4.61, 9.23], [9.09, 1.75, 2.55], [5.93, 9.4, 8.6], [4.83, 2.69, 0.03], [2.31, 6.36, 10.16], [10.22, 9.39, 2.96], [3.4, 7.67, 5.29], [9.38, 4.52, 3.51], [9.98, 1.17, 7.66], [10.33, 7.29, 10.17], [6.96, 0.11, 1.71], [1.29, 5.6, 4.72], [5.95, 8.56, 5.95], [7.2, 7.62, 9.71], [5.05, 6.28, 0.31]], "Ta": [[4.82, 8.24, 4.13], [5.46, 1.52, 1.3], [0.53, 5.16, 2.96], [6.35, 7.81, 7.58], [3.48, 5.28, 0.73], [10.65, 2.98, 8.01], [10.45, 8.37, 1.16]], "Ti": [[9.2, 0.45, 6.09], [5.26, 3.7, 3.56], [2.32, 3.93, 5.3], [9.44, 7.52, 6.22], [3.4, 1.28, 6.74], [8.21, 2.97, 3.79], [0.83, 9.71, 4.28], [6.83, 6.16, 0.13], [7.38, 3.98, 8.11], [2.11, 9.43, 8.48], [2.49, 1.63, 3.25], [6.36, 0.39, 5.02], [4.34, 4.91, 7.45], [3.49, 2.79, 9.33], [1.9, 6.96, 6.03], [9.81, 0.28, 9.56], [7.76, 6.05, 3.49], [3.48, 9.23, 1.02]]}}, "density": {"method": "The volume that VASP's r²SCAN+rVV10 gave after the learned potential's quench.", "known_error": "It was 4% from the measured density (root mean square) in 45 oxide glasses and dense films.", "g_per_cm3": 5.0}, "thermal_conductivity": {"method": "Calculated by the harmonic theory of Allen and Feldman, in r²SCAN+rVV10 without spin, by our plane-wave PAW DFT code. That relaxed the cell's atoms again at its volume, to 0.003 eV/Å, and found its force constants by perturbation theory, at 500 eV and Γ. They were interpolated to 4×4×4 wavevectors, with the long-ranged forces of the Born charges. A mode's diffusivity sums its couplings to the others by the heat flux, and we gave that sum's delta function a Gaussian's standard deviation of 1.2 meV, which is four spacings of the lower half of the modes. The modes have Bose–Einstein statistics, and the structure is frozen at every temperature. Anharmonicity, the long free paths of sound waves, any electrons' heat and a film's interfaces are left out.", "known_error": "It usually reads low, and it failed its check on films. For about 55 bulk oxide glasses at room temperature, it gave a median 0.8 of the measured value, and 0.65 to 1.1 for eight in ten. About a quarter of those were measured as diffusivities, which we multiplied by our own heat capacities. For 19 oxide and nitride films the median was 0.8 too, but that range was 0.5 to 1.6, and it predicted the changes between one laboratory's films no better than assuming none. In–Zn and In–Ga–Zn oxides read 0.45 to 0.75, and no oxide of Hf or Zr could be checked. Other temperatures are nearly unchecked, and the cold values can be much lower still, as Si₃N₄'s was at 100 K.", "at_300_k_w_per_m_k": 0.918, "along_x_y_and_z_at_300_k_w_per_m_k": [0.939, 0.859, 0.955], "by_temperature_w_per_m_k": {"100 K": 0.432, "150 K": 0.618, "200 K": 0.75, "250 K": 0.847, "300 K": 0.918, "400 K": 1.01, "500 K": 1.06, "600 K": 1.1}}, "dielectric_response": {"method": "Perturbation theory in r²SCAN+rVV10 by our DFT code, on a shifted 2×2×2 mesh, with the ions' part from the harmonic modes at Γ. One soft mode can dominate that part in a cell.", "known_error": "These weren't themselves checked against measurements. In 356 oxide cells both constants were a median 2% above those of a method in VASP, whose static constant erred by about 25% against measured oxides. That one was 1.6 to 1.8 times too high for five of nine films with much La or Zr, and only 0.4 to 0.6 of the four highest measured constants, those of Nb₂O₅, SrTa₂O₆, LaLuO₃ and a bismuth borate.", "electronic_dielectric_constant": 5.0, "static_dielectric_constant": 25.2, "mean_born_charges_e": {"Nb": 6.06, "O": -2.63, "Ta": 6.72, "Ti": 5.34}}, "run_times": ["r²SCAN+rVV10 relaxation, perturbation theory with a field and Allen–Feldman sums in our DFT code (96 atoms): 584 s on 16 vCPUs (AMD EPYC)."]}